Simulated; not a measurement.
{"formula": "LiTlHPO3", "space_group": "C2", "property": "one free layer's structure and bands, and the energy to peel it off the crystal", "method": {"name": "r²SCAN+rVV10, with HSE06 for the gap that is marked so", "program": "dft", "known_error": "In our tests its exfoliation energies lay within the wide scatter of measurements for three crystals and 35% under the one measurement for a fourth, the gaps of 11 monolayers were on average a fifth narrower than tunnelling spectra give on a substrate (which itself narrows them), and the ionisation energies of three dichalcogenides were within 0.15 eV of the usual values on a substrate, so that with the narrow gaps their affinities came out 0.4 to 0.6 eV too large, while wide-gap BN's ionisation energy was 1.5 eV too small. Those tests were all without HSE06."}, "notes": ["X lies along the layer's a, and Y along its b.", "The layer's other figures leave out spin–orbit coupling.", "The shortest contact between the crystal's layers is H–H.", "The layer was relaxed with about 14 Å of vacuum between its images, keeping its symmetry, and wasn't tested for distortions or unstable vibrations. Its cell is converged to about 0.3% by its stress, with any steps made between relaxations in fixed cells.", "The space group and the ground state are the bulk crystal's, as are the sizes of the errors in the later notes, though their warnings about the method hold for the layer too.", "The remaining notes are on the crystal's structure and ground state.", "The gap in r²SCAN+rVV10 is typically 20 to 30% too narrow, by our tests.", "With spin–orbit coupling a gap in r²SCAN+rVV10 is usually too narrow, so it needn't be nearer the real one than the gap without."], "caution": "Some of these results are doubtful; see the notes after them.", "values": {"exfoliation_energy_meV_per_Å2": 17.5, "exfoliation_energy_meV_per_atom": 33, "layer_band_gap_eV": 4.63, "layer_gap_is_direct": false, "layer_least_direct_gap_eV": 5.24, "layer_valence_top_at": "Y", "layer_conduction_bottom_at": "Γ", "layer_band_gap_hse06_eV": 5.07, "layer_band_gap_with_spin_orbit_eV": 4.46, "layer_ionisation_energy_eV": 5.92, "layer_electron_affinity_eV": 1.29, "layer_magnetic_order": "none", "layer_thickness_between_outermost_nuclei_Å": 5.34, "layer_strain_when_freed_percent": {"least": -1.2, "greatest": -0.6}, "layer_spacing_in_the_crystal_Å": 7.1, "shortest_contact_between_layers_Å": 2.8}, "structure": {"free_layer": {"layer_group_in_its_standard_setting": "p2_111", "cell": {"a": 4.976, "b": 5.256, "gamma": 90.0}, "columns": ["element", "x", "y", "height_Å"], "atoms": [["Li", 0.0035, 0.6825, -0.027], ["Li", 0.5035, 0.3175, 0.027], ["Tl", 0.0358, 0.2504, -2.34], ["Tl", 0.5359, 0.7496, 2.34], ["H", 0.6116, 0.7164, -2.671], ["H", 0.1116, 0.2836, 2.671], ["P", 0.4955, 0.8157, -1.49], ["P", 0.9956, 0.1843, 1.49], ["O", 0.1924, 0.7782, -1.609], ["O", 0.5711, 0.0974, -1.448], ["O", 0.619, 0.6622, -0.34], ["O", 0.119, 0.3378, 0.34], ["O", 0.0711, 0.9026, 1.448], ["O", 0.6924, 0.2218, 1.609]], "relaxed_in": "r²SCAN+rVV10"}, "bulk_crystal": {"cell": {"a": 14.194, "b": 5.006, "c": 5.317, "beta": 90.73}, "sites": [["Li", "4c", 0.2483, 0, 0.1843], ["Tl", "4c", 0.0891, 0.0319, 0.7497], ["H", "4c", 0.0568, 0.6013, 0.2177], ["P", "4c", 0.1429, 0.4919, 0.3083], ["O", "4c", 0.1362, 0.1904, 0.268], ["O", "4c", 0.1494, 0.5633, 0.5871], ["O", "4c", 0.2202, 0.6218, 0.1512]], "relaxed_in": "r²SCAN+rVV10", "starting_structure": "a measured one from the Crystallography Open Database"}}, "ground_state": {"method": "r²SCAN+rVV10", "program": "dft", "energy_above_hull_meV_per_atom": 1, "magnetic_order": "none"}, "notes_on_the_results": {"notes": ["Where the edges lie is less sure than the gap, since other valleys may come close.", "In HSE06, by the DFT code, at the same positions and without spin–orbit coupling, the layer's gap is 5.07 eV, indirect by 0.65 eV. The crystal's gap in HSE06 is 5.14 eV.", "In the DFT code's r²SCAN+rVV10, the layer's gap is 4.46 eV with spin–orbit coupling and 4.62 eV without.", "The lowest empty level lies so near the vacuum's that it may be a diffuse state, which spreads out from the layer's faces. Its depth, and so the gap and the affinity, can depend much on the functional."]}, "run_times": {"this_property": ["r²SCAN+rVV10 single point, 9 runs (14 atoms): from 15 s (25 k-points, cell with vacuum) to 20 s (100 k-points) on 4 vCPUs (AMD EPYC), summing to 2.6 min.", "r²SCAN+rVV10 single point (14 atoms, 100 k-points): 8 s on 16 vCPUs (AMD EPYC).", "r²SCAN+rVV10 relaxation in a fixed cell, 6 runs (14 atoms): from 10 s (25 k-points, cell with vacuum, 5 steps) to 15 s (100 k-points, 7 steps) on 16 vCPUs (AMD EPYC), summing to 75 s.", "r²SCAN+rVV10 single point with band energies, 4 runs (14 atoms, cell with vacuum): from 14 s (24 k-points, bands at 70 k-points) to 36 s (24 k-points, bands at 39 k-points) on 16 vCPUs (AMD EPYC), summing to 83 s.", "HSE06 single point with band energies, 2 runs (14 atoms): 24 s (36 k-points, bands at 7 k-points) and 30 s (12 k-points, bands at 4 k-points, cell with vacuum) on 16 vCPUs (AMD EPYC).", "r²SCAN+rVV10+SOC single point with band energies, 2 runs (14 atoms, 18 k-points, cell with vacuum): 17 s (with a search for the band edges over many further k-points) and 19 s (bands at 14 k-points) on 16 vCPUs (AMD EPYC).", "Together these used 79 vCPU-minutes."]}}